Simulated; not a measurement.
{"formula": "YVO2(SeO3)2", "space_group": "Aem2", "property": "elastic stiffness", "method": {"name": "r²SCAN, from the stresses under small strains with the atoms relaxed, at 0 K", "program": "dft", "known_error": "In our tests of r²SCAN on semiconductors and insulators without moments, the bulk modulus was typically 6% from the measured one (167 crystals), and the shear modulus 4%, mostly too high (57)."}, "notes": ["The remaining notes are on the crystal's structure and ground state.", "The gap in r²SCAN is typically 20 to 30% too narrow, by our tests."], "caution": "Some of these results are doubtful; see the notes after them.", "values": {"bulk_modulus_GPa": null, "shear_modulus_GPa": null, "young_modulus_GPa": null, "poisson_ratio": null, "elastically_stable": null, "elastic_constants_GPa": null, "density_g_per_cm3": 4.57}, "measured": ["Measured on YVSe2O8 (phase not stated): density 4.571 g/cm³ (orthorhombic, space group Amb2 setting, X-ray diffraction)."], "structure": {"cell": {"a": 10.58, "b": 7.255, "c": 8.055}, "sites": [["Y", "4a", 0, 0, 0], ["V", "4b", 0.5, 0, 0.0095], ["Se", "4c", 0.2021, 0.25, 0.311], ["Se", "4c", 0.2738, 0.25, 0.8523], ["O", "4b", 0.5, 0, 0.2079], ["O", "4c", 0.1229, 0.25, 0.9269], ["O", "4c", 0.1375, 0.25, 0.5093], ["O", "4c", 0.4664, 0.25, 0.4711], ["O", "8d", 0.1122, 0.0697, 0.2433], ["O", "8d", 0.3242, 0.0626, 0.9665]], "relaxed_in": "r²SCAN", "starting_structure": "a measured one from the Crystallography Open Database"}, "ground_state": {"method": "r²SCAN", "program": "dft", "energy_above_hull_meV_per_atom": 14, "magnetic_order": "none"}, "notes_on_the_results": {"notes": ["A strain of about 1% moves atoms by up to 0.18 Å, and that cell ends about 10 meV per atom below the relaxed crystal. So the crystal is unstable, or only a small barrier keeps it from a lower structure, and there are no reliable elastic constants. Atoms of the site V move furthest, one of them roughly along b, under the strain ε₁ = −1%, ε₄ = −1.5% (x along a and y in the plane of a and b).", "A linear fit to the stresses all the same gives, in GPa, C₁₁ = 94.9, C₁₂ = 52.3, C₁₃ = 16.1, C₂₂ = 232, C₂₃ = 46.8, C₃₃ = 90.5, C₄₄ = 7.3, C₅₅ = 31.1, C₆₆ = 65.8 (atoms relaxed under strains of about 1%, x along a and y in the plane of a and b). Hill's mean of those gives a bulk modulus of 63.1 GPa and a shear modulus of 31.2 GPa. These numbers may be far off, and don't count as results.", "That fit includes the lower structure's stress, so its numbers aren't this crystal's."]}, "run_times": {"this_property": ["r²SCAN relaxation in a fixed cell for the elastic constants, 6 runs (24 atoms, 72 k-points): from 40 s (6 steps) to 78 s (9 steps) on 16 vCPUs (AMD EPYC), summing to 5.1 min."]}}